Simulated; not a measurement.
{"formula": "Cs5IBr4", "space_group": "Immm", "property": "spin–orbit splittings at the band edges", "method": {"name": "r²SCAN with spin–orbit coupling", "program": "dft", "known_error": "In our tests on 11 semiconductors with no atom heavier than tellurium, r²SCAN's split-off energies were typically 5% under the measured ones (in Carrier and Wei, arXiv:cond-mat/0403409), while its gaps are usually too narrow, and its spin splittings have had only one test against measurement (Sakano et al., arXiv:1205.3005)."}, "notes": ["The bands, and so the gap, were made self-consistent with spin–orbit coupling, with no atom moved.", "The crystal has an inversion, which with time reversal keeps every level twofold, so no band's spins are split.", "Coordinates of k are in the reciprocal axes of the conventional cell.", "The remaining notes are on the crystal's structure and ground state.", "The gap of a halide in r²SCAN+rVV10 is typically 25 to 35% too narrow, by our tests.", "With spin–orbit coupling a gap in r²SCAN+rVV10 is usually too narrow, so it needn't be nearer the real one than the gap without."], "structure": {"cell": {"a": 5.166, "b": 7.333, "c": 25.848}, "sites": [["Cs", "2a", 0, 0, 0], ["Cs", "4i", 0, 0, 0.1979], ["Cs", "4i", 0, 0, 0.3922], ["I", "2d", 0.5, 0, 0.5], ["Br", "4j", 0.5, 0, 0.1001], ["Br", "4j", 0.5, 0, 0.2956]], "relaxed_in": "r²SCAN+rVV10", "starting_structure": "a calculated one from the Alexandria database"}, "values": {"r²SCAN_gap_without_the_coupling_eV": 4.54, "r²SCAN_gap_with_the_coupling_eV": 4.32, "valence_top_at": "Γ", "conduction_bottom_at": "Γ", "valence_spin_splitting_meV": 0, "valence_spin_splitting_coefficient_α_eV_Å": 0, "conduction_spin_splitting_meV": 0, "conduction_spin_splitting_coefficient_α_eV_Å": 0}, "ground_state": {"method": "r²SCAN+rVV10", "program": "dft", "energy_above_hull_meV_per_atom": 47, "magnetic_order": "none"}, "notes_on_the_results": {"notes": ["Without the coupling, the valence edge at the zone-boundary point k = (0.5, 0, 0.5) has three levels within 358 meV. With it, the second pair of levels there lies 279 meV lower than the first, and the third 546 meV lower. The closest fit to one threefold level has a split-off energy of 326 meV. That doesn't count as a value, since levels so far apart may be unrelated, and fit by chance.", "Without the coupling, the conduction edge isn't a threefold level that lies clear of the other bands, so it gets no split-off energy."]}, "run_times": {"this_property": ["r²SCAN single point, 2 runs (10 atoms): 12 s (25 k-points) and 23 s (80 k-points) on 4 vCPUs (Intel Xeon).", "r²SCAN single point with band energies, 2 runs (10 atoms, 25 k-points): 17 s (bands at 12 k-points) and 26 s (bands at 37 k-points) on 4 vCPUs (Intel Xeon).", "r²SCAN+SOC single point with band energies (10 atoms, 25 k-points, with a search for the band edges over many further k-points): 19 s on 16 vCPUs (Intel Xeon).", "Together these used 10 vCPU-minutes."]}}